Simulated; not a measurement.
{"formula": "AcAuAsH", "space_group": "P3m1", "property": "Bader charges", "method": {"name": "r²SCAN, with Bader's analysis of the density", "program": "our DFT code", "known_error": "In our tests on over 100 crystals, our DFT code's and VASP's mean charges of an element differed by 0.01 e in the median, and by about 0.3 e at most, in perchlorates, where our DFT code's match a calculation with all the electrons."}, "notes": ["A Bader charge is not an oxidation state: in a salt it's usually smaller, and in an alloy it also counts how the atoms share the space.", "Our own script averages the atoms' charges, and gives any maximum of the density on a bond between two like atoms of a non-metal or metalloid to those atoms.", "The values leave out spin–orbit coupling."], "caution": "The crystal's structure or ground state is in some doubt; see the notes after the results.", "structure": {"cell": {"a": 4.458, "c": 4.678}, "sites": [["Ac", "1a", 0, 0, 0], ["Au", "1b", "1/3", "2/3", 0.4584], ["As", "1c", "2/3", "1/3", 0.5782], ["H", "1b", "1/3", "2/3", 0.0676]], "relaxed_in": "r²SCAN", "starting_structure": "a calculated one from the Alexandria database"}, "values": {"mean_charges_e": {"Ac": 1.91, "Au": -0.61, "As": -0.84, "H": -0.46}, "mean_basin_volumes_Å3": {"Ac": 24.5, "Au": 23.6, "As": 25.7, "H": 6.7}}, "ground_state": {"method": "r²SCAN", "program": "our DFT code", "energy_above_hull_meV_per_atom": 0, "magnetic_order": "none"}, "notes_on_the_results": {"notes": ["The remaining notes are on the crystal's structure and ground state.", "In r²SCAN, a gap as narrow as this crystal's is often half the real one, or less."]}, "run_times": {"this_property": ["Our DFT code, r²SCAN single point with Bader charges (4 atoms, 486 k-points): 26 s on 4 vCPUs (Intel Xeon)."]}}